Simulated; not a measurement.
{"formula": "Ba6SrZr(BO3)6", "space_group": "R-3", "property": "point defect", "of": {"defect": "La on Ba's site"}, "method": {"name": "HSE06 supercell at one k-point, with the atoms held where r²SCAN left them after a search in PBEsol, and corrected for its size", "program": "VASP 6.6.1, with our DFT code for the band gap and the permittivities, and pydefect 0.10.1 for the correction"}, "notes": ["Charges from +1 to −3 were calculated, in a supercell of 64 atoms whose images lie 9.9 Å apart. There, at one mean-value k-point, away from Γ, VASP relaxed 19 defect structures with PBEsol, and then, with r²SCAN, the best at each charge that the defect held. A relaxation stops, often at its first step in the second functional, once it is predicted to gain under 4 meV more in the first or 8 meV in the second, and that gain is counted. One that runs out of steps may have up to 50 meV left. The size correction (after Kumagai and Oba) uses a static permittivity of 11.6 to 12.1 by axis.", "VASP then ran HSE06 on five of the defect's structures and on the perfect cell, with the atoms held. Those are the states that were stable in r²SCAN or might become so, with any other spin that lay lowest in PBEsol but that neither of the two could hold, and the hybrid hasn't tested any other charge. The valence-band top is the perfect cell's highest level, moved by r²SCAN's step from its k-point to the true top, and the gap of 5.9 eV is HSE06's by our DFT code.", "This La has its usual valence at a charge of +1, so at −2 the last electrons may be trapped on the host's atoms beside it. Only the nearest neighbours are listed, so longer bonds may be left out.", "The remaining notes are on the crystal's structure and ground state.", "The gap in r²SCAN is typically 20 to 30% too narrow, by our tests."], "caution": "Some of these results are doubtful; see the notes after them.", "structure": {"cell": {"a": 12.982, "c": 9.627}, "sites": [["Ba", "18f", 0.0371, 0.4678, 0.3092], ["Sr", "3a", 0, 0, 0], ["Zr", "3b", 0, 0, 0.5], ["B", "18f", 0.0596, 0.1925, 0.2433], ["O", "18f", 0.0092, 0.2575, 0.1995], ["O", "18f", 0.0377, 0.8692, 0.1605], ["O", "18f", 0.0423, 0.1517, 0.3822]], "relaxed_in": "r²SCAN", "starting_structure": "a calculated one from the Materials Cloud three-dimensional crystals database, as copied in the data set Massive Atomic Diversity"}, "values": {"host_band_gap_eV": 5.88, "stable_charges": null, "transition_levels": [{"charges": "+1/0", "above_valence_band_eV": 4.94, "below_conduction_band_eV": 0.94}, {"charges": "0/-2", "above_valence_band_eV": null, "below_conduction_band_eV": null}]}, "ground_state": {"method": "r²SCAN", "program": "our DFT code", "energy_above_hull_meV_per_atom": 0, "magnetic_order": "none"}, "notes_on_the_results": {"notes": ["The study in r²SCAN has these doubts. The closed shell at a charge of −1 came out unstable beside a stable open one, from whose structure it wasn't started. So a lower form or spin of it may have been missed, and its energy and levels aren't settled. The hybrid ran only on its structures, so a level beside a charge of −1 isn't settled here either.", "As the Fermi level rises through the gap, the defect's charge seems to go from +1 to 0, then −2. (+1/0) lies 4.94 eV above the valence-band top and 0.94 eV below the conduction-band bottom. (0/−2) isn't settled, and came out 5.73 eV above the valence-band top and 0.15 eV below the conduction-band bottom. It takes more than one electron at once (negative U), and there the charge −1 lies 0.22 eV higher.", "Counting from the valence-band top, the study from r²SCAN's energies, in the same gap, has (+1/0) at 4.94 eV; (0/−2) at 5.67 eV. Not all of that study's levels are settled.", "At a charge of +1, it has 9 O at 2.42 to 3.14 Å and 2 B at 2.95 to 3.10 Å, where Ba had 9 O at 2.62 to 3.06 Å and 2 B at 3.13 Å. At a charge of 0, with one unpaired electron and 87% of the atoms' spin on one Zr, it has 9 O at 2.44 to 3.14 Å and 2 B at 2.92 to 3.09 Å, where Ba had 9 O at 2.62 to 3.06 Å and 2 B at 3.13 Å. At a charge of −2, with one unpaired electron and 87% of the atoms' spin on one Zr, it has 8 O at 2.42 to 2.97 Å and 2 B at 2.84 to 3.12 Å, where Ba had 9 O at 2.62 to 3.06 Å and 2 B at 3.13 Å (of which 1 B is now 3.34 Å away and 1 O is now 3.60 Å away), and lies 0.4 Å off the site.", "Where La has a partly filled d or f shell, its levels are less sure, since its structures and spins come from semilocal functionals, and a hybrid too can misplace such a shell. That near the conduction-band bottom, and at so high a charge, (0/−2) may not lie in the gap at all, given the error of the correction for the cell's size.", "HSE06 often makes so wide a gap too narrow, by a few tenths of an eV or, in the widest, by over 2 eV, so levels may lie further from one edge or both than is given, and one just inside the true gap may be missed."], "on_the_method": {"known_error": "Twenty donors' levels were 0.13 eV from measured ones on average, but the eight deeper than 0.1 eV were 0.3 off and the worst 1.2."}}, "run_times": {"this_property": ["Our DFT code, r²SCAN single point (32 atoms, 3×3×3 k-mesh): 8 s on 4 vCPUs (AMD EPYC).", "Our DFT code, HSE06 single point with band energies (32 atoms, 3×3×3 k-mesh, bands at 2 k-points): 2.4 min on 16 vCPUs (AMD EPYC).", "Our DFT code, r²SCAN single point with band energies (32 atoms, 54 k-points, bands at 4 k-points): 21 s on 4 vCPUs (Intel Xeon 6975P-C).", "Our DFT code, r²SCAN DFPT Γ-point phonons, permittivity and Born charges with their ground state (32 atoms, 3×3×3 k-mesh, further k-points of its own for the field's response): 65 s on 16 vCPUs (AMD EPYC).", "pydefect, finite-size charge corrections, 25 runs: 2 to 3 s each on 4 vCPUs, summing to 60 s.", "Its runs, timed or not, include those on the perfect crystal, and the semilocal search for the defect's structures."]}}